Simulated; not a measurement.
{"formula": "Y2Mn2O7", "space_group": "Fd-3m", "property": "band gap", "method": {"name": "HSE06, without phonons or spin–orbit coupling", "program": "dft", "known_error": "In our tests on 44 magnetic insulators of 3d metals, HSE06 missed the measured gap, mostly an edge of absorption, by 0.7 eV on average, and was usually too wide."}, "notes": ["Excitations within a partly filled d shell can absorb light far below this gap.", "The remaining notes are on the crystal's structure and ground state.", "r²SCAN+U can choose the wrong magnetic order, or give one to a crystal that really has none."], "values": {"band_gap_eV": 2.64, "gap_type": "direct", "valence_top_at": "Γ", "conduction_bottom_at": "Γ", "least_direct_gap_eV": 2.64, "sizes_of_the_largest_moments_within_atomic_spheres_μB": {"Mn": 2.72}}, "structure": {"origin_choice": 2, "cell": {"a": 9.914}, "sites": [["Y", "16c", 0, 0, 0], ["Mn", "16d", 0.5, 0.5, 0.5], ["O", "8a", 0.125, 0.125, 0.125], ["O", "48f", 0.4219, 0.125, 0.125]], "relaxed_in": "r²SCAN+U (U = 1.7 eV on Mn)", "starting_structure": "a measured one from the Crystallography Open Database"}, "ground_state": {"method": "r²SCAN+U", "program": "dft", "energy_above_hull_meV_per_atom": 0, "band_gap_eV": 1.69, "magnetic_order": "ferromagnetic"}, "notes_on_the_results": {"notes": ["Both edges belong to the majority spin."]}, "run_times": {"this_property": ["HSE06 single point with band energies (22 atoms, 3×3×3 k-mesh, bands at 1 k-point, spin-polarised): 37 s on 16 vCPUs (AMD EPYC)."]}}